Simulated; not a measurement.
{"formula": "BaInSn3", "space_group": "Cmcm", "property": "Mössbauer parameters", "of": {"nucleus": "119Sn"}, "method": {"name": "r²SCAN", "program": "dft", "known_error": "In our tests its isomer shifts missed 27 measured ones by 0.12 mm/s on average, and its splittings were typically a quarter off, and too large for tin(II)."}, "notes": ["The parameters are for atoms at rest. Velocities are for the γ ray of 23.87 keV. The splitting has the sign of eQVzz, for the excited level's tabulated quadrupole moment Q of −132 mb (Stone, IAEA, INDC(NDS)-0833, 2021). A site's number counts its element's sites in the structure's order.", "The isomer shift is against CaSnO₃ or SnO₂, from the density at the nucleus by a straight line that is fitted to the measured shifts of 27 sites. How well it ranks similar crystals hasn't been tested.", "Spin–orbit coupling is left out, which can move the gradients at and beside In and Sn. In our tests it moved some heavy elements' by next to nothing, and Bi's in Bi₂Se₃ by over half.", "The remaining notes are on the crystal's structure and ground state.", "r²SCAN puts grey tin, the reference for Sn, about 0.1 eV per atom too far below white tin, the metal (against the real difference in Mehl et al., arXiv:2010.07168). So a metal's formation energy can be about 0.1 eV too high for each Sn atom, as our fit to measured intermetallics also finds, with a wide scatter. That changes its energy above the hull only where elemental Sn is a competing phase."], "structure": {"cell": {"a": 7.854, "b": 10.696, "c": 7.618}, "sites": [["Ba", "4c", 0, 0.244, 0.25], ["In", "4c", 0, 0.6211, 0.25], ["Sn", "4c", 0, 0.8898, 0.25], ["Sn", "8e", 0.2585, 0, 0]], "relaxed_in": "r²SCAN", "starting_structure": "a calculated one from the Alexandria database"}, "values": {"sites": {"Sn1": {"isomer_shift_mm_per_s": 2.16, "quadrupole_splitting_mm_per_s": 0.82, "Vzz_1e21_V_per_m2": -9.73, "asymmetry": 0.31, "Vzz_axis": "along b (towards a neighbouring In)"}, "Sn2": {"isomer_shift_mm_per_s": 2.43, "quadrupole_splitting_mm_per_s": 1.34, "Vzz_1e21_V_per_m2": -16.1, "asymmetry": 0.15, "Vzz_axis": "at 60° to its shortest bond (to In)"}}, "mean_isomer_shift_mm_per_s": 2.34}, "ground_state": {"method": "r²SCAN", "program": "dft", "energy_above_hull_meV_per_atom": 41, "magnetic_order": "none"}, "notes_on_the_results": {"notes": ["By Löwdin's projections, Sn1's valence shell holds 1.40 s and 2.65 p electrons, of which the p orbital along the axis of Vzz holds 0.96 electrons, and the two across it 0.85 each on average; Sn2's valence shell holds 1.48 s and 2.62 p electrons, of which the p orbital along the axis of Vzz holds 1.04 electrons, and the two across it 0.79 each on average. These counts move charge from anions to cations, so they compare only between sites with like neighbours, and to about 0.03 electron. In our tests such counts followed large changes of a gradient, but not always those of about 10%. In a few test crystals an s electron was worth about +3.6 mm/s of shift, and a p electron −0.4."]}, "run_times": {"this_property": ["r²SCAN single point with electric field gradients, 2 runs (10 atoms): 20 s (576 k-points) and 30 s (1,344 k-points) on 16 vCPUs (AMD EPYC).", "r²SCAN single point (10 atoms, 288 k-points): 41 s on 4 vCPUs (AMD EPYC).", "Together these used 16 vCPU-minutes."]}}